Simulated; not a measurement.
{"formula": "La2Ru2Cu", "space_group": "Immm", "property": "Bader charges", "method": {"name": "r²SCAN, with Bader's analysis of the density", "program": "our DFT code", "known_error": "In our tests on over 100 crystals, our DFT code's and VASP's mean charges of an element differed by 0.01 e in the median, and by about 0.3 e at most, in perchlorates, where our DFT code's match a calculation with all the electrons."}, "notes": ["A Bader charge is not an oxidation state: in a salt it's usually smaller, and in an alloy it also counts how the atoms share the space.", "Our own script averages the atoms' charges, and gives any maximum of the density on a bond between two like atoms of a non-metal or metalloid to those atoms.", "Electrons between the atoms, as in an electride, count as an atom's unless the density has a maximum there."], "caution": "The crystal's structure or ground state is in some doubt; see the notes after the results.", "values": {"mean_charges_e": {"La": 1.23, "Ru": -1.03, "Cu": -0.39}, "mean_basin_volumes_Å3": {"La": 21.5, "Ru": 22.2, "Cu": 17.4}}, "structure": {"cell": {"a": 4.494, "b": 5.587, "c": 8.352}, "sites": [["La", "4i", 0, 0, 0.2858], ["Ru", "4g", 0, 0.2601, 0], ["Cu", "2b", 0, 0.5, 0.5]], "relaxed_in": "r²SCAN", "starting_structure": "a calculated one from the Alexandria database"}, "ground_state": {"method": "r²SCAN", "program": "our DFT code", "energy_above_hull_meV_per_atom": 54, "magnetic_order": "none"}, "notes_on_the_results": {"notes": ["The remaining notes are on the crystal's structure and ground state.", "Started from a learned potential's guess instead, DFT relaxes the crystal into another form, with space group Immm and 21.50 Å³ per atom, which is 15 meV per atom lower, and which the energy above the hull doesn't count."]}, "run_times": {"this_property": ["Our DFT code, r²SCAN single point with Bader charges (5 atoms, 864 k-points): 24 s on 4 vCPUs (Intel Xeon)."]}}